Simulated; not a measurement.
{"series": "On MnCl₂(10-14), one Mn atom takes 2 of an anionic ligand in exchange for the surface's halide", "what_changes": "the ligand", "about": "These values are gathered from the members' own records, and the series may have further members that aren't given here. A pair of members is compared in the methods that have both. The methods disagree on it if two put it in opposite orders, each by more than any stated margin, and it's otherwise too close to tell if one is within that margin. Signs are counted likewise. A percentage is null where the mean size is within the margin. Agreement between methods doesn't show that they're right.", "quantities": [{"quantity": "the energy to take up the last ligand from its acid, in eV", "methods_and_checks": ["A model of a step in thermal atomic layer etching. Materials and reagents are varied systematically, so this pair needn't be a known or workable etch. Each value is the energy of its equation's right side less the left, so a large positive one is a very unfavourable step. What isn't in square brackets is a gas. Each gas is the one written molecule, though some would condense or form dimers, as those of Al and Ga do strongly. Plane-wave PAW DFT, with no zero-point terms. Learned potentials proposed the structures, r²SCAN+rVV10 converged them, and any other method is a single point on those. RPBE has no dispersion term, so can put a state that dispersion binds, as it does a large adsorbed molecule, far too high. This sort missed our check against the temperatures at which chlorosilanes and TiCl₄ begin to etch fluoride powders, which tests only an order. Over 17 cases, the energy of an atom's whole removal from one flat face in r²SCAN+rVV10 put 28 of 38 like pairs (74%) in the measured order, where the mark was 75% and chance gives 50%. Those cases rest on seven slabs, and no other ligand or sort of surface was tested. With two or more ligands on the atom, one search alone can miss a far lower form. "], "members": [{"member": "Br", "note": "[Mn with 1 Br] + HBr → [Mn with 2 Br] + HCl.", "r²SCAN+rVV10": -0.1, "HSE06-D3(BJ)": -0.16, "rev-vdW-DF2": -0.09, "RPBE": -0.05, "ωB97M-V": -0.11}, {"member": "CF₃COO", "note": "[Mn with 1 CF₃COO] + CF₃COOH → [Mn with 2 CF₃COO] + HCl.", "r²SCAN+rVV10": 0.12, "HSE06-D3(BJ)": 0.28, "rev-vdW-DF2": 0.19, "RPBE": 0.57, "ωB97M-V": 0.16}, {"member": "CH₃", "note": "[Mn with 1 CH₃] + CH₄ → [Mn with 2 CH₃] + HCl. By a learned potential, the surface with 2 CH₃ on its Mn atom and 2 Cl fewer is metastable by about 0.2 eV.", "r²SCAN+rVV10": 2.68, "HSE06-D3(BJ)": 2.68, "rev-vdW-DF2": 2.52, "RPBE": 2.54, "ωB97M-V": 2.7}, {"member": "CH₃COO", "note": "[Mn with 1 CH₃COO] + CH₃COOH → [Mn with 2 CH₃COO] + HCl.", "r²SCAN+rVV10": 0.14, "HSE06-D3(BJ)": 0.26, "rev-vdW-DF2": 0.2, "RPBE": 0.75, "ωB97M-V": 0.13}, {"member": "C₂H₅", "note": "[Mn with 1 C₂H₅] + C₂H₆ → [Mn with 2 C₂H₅] + HCl.", "r²SCAN+rVV10": 2.69, "HSE06-D3(BJ)": 2.7, "rev-vdW-DF2": 2.52, "RPBE": 2.74, "ωB97M-V": 2.73}, {"member": "H", "note": "[Mn with 1 H] + H₂ → [Mn with 2 H] + HCl. By a learned potential, the surface with 2 H on its Mn atom and 2 Cl fewer is metastable by about 0.4 eV.", "r²SCAN+rVV10": 2.05, "HSE06-D3(BJ)": 1.99, "rev-vdW-DF2": 1.89, "RPBE": 1.5, "ωB97M-V": 2.06}, {"member": "HCOO", "note": "[Mn with 1 HCOO] + HCOOH → [Mn with 2 HCOO] + HCl.", "r²SCAN+rVV10": 0.11, "HSE06-D3(BJ)": 0.23, "rev-vdW-DF2": 0.17, "RPBE": 0.46, "ωB97M-V": 0.11}, {"member": "I", "note": "[Mn with 1 I] + HI → [Mn with 2 I] + HCl.", "r²SCAN+rVV10": -0.08, "HSE06-D3(BJ)": -0.24, "rev-vdW-DF2": -0.09, "RPBE": 0.03, "ωB97M-V": -0.11}, {"member": "Me₂amd", "note": "[Mn with 1 Me₂amd] + H(Me₂amd) → [Mn with 2 Me₂amd] + HCl. Me₂amd is N,N'-dimethylacetamidinate.", "r²SCAN+rVV10": 0.55, "HSE06-D3(BJ)": 0.62, "rev-vdW-DF2": 0.51, "RPBE": 1.3, "ωB97M-V": 0.49}, {"member": "NH₂", "note": "[Mn with 1 NH₂] + NH₃ → [Mn with 2 NH₂] + HCl.", "r²SCAN+rVV10": 1.06, "HSE06-D3(BJ)": 1.08, "rev-vdW-DF2": 0.96, "RPBE": 0.96, "ωB97M-V": 1.05}, {"member": "NMe₂", "note": "[Mn with 1 NMe₂] + HNMe₂ → [Mn with 2 NMe₂] + HCl. NMe₂ is dimethylamide.", "r²SCAN+rVV10": 1.19, "HSE06-D3(BJ)": 1.24, "rev-vdW-DF2": 1.07, "RPBE": 1.49, "ωB97M-V": 1.19}, {"member": "OCH₃", "note": "[Mn with 1 OCH₃] + CH₃OH → [Mn with 2 OCH₃] + HCl.", "r²SCAN+rVV10": 0.51, "HSE06-D3(BJ)": 0.6, "rev-vdW-DF2": 0.46, "RPBE": 0.62, "ωB97M-V": 0.52}, {"member": "OH", "note": "[Mn with 1 OH] + H₂O → [Mn with 2 OH] + HCl. With 1 OH, 1 OH lies under the surface, and no way there was calculated. So that state's energy isn't that of binding on top. With 2 OH, 1 OH lies under the surface, and no way there was calculated. So that state's energy isn't that of binding on top.", "r²SCAN+rVV10": 0.49, "HSE06-D3(BJ)": 0.61, "rev-vdW-DF2": 0.48, "RPBE": 0.4, "ωB97M-V": 0.5}, {"member": "OiPr", "note": "[Mn with 1 OiPr] + iPrOH → [Mn with 2 OiPr] + HCl. OiPr is isopropoxide.", "r²SCAN+rVV10": 0.51, "HSE06-D3(BJ)": 0.57, "rev-vdW-DF2": 0.47, "RPBE": 0.98, "ωB97M-V": 0.5}, {"member": "SCH₃", "note": "[Mn with 1 SCH₃] + CH₃SH → [Mn with 2 SCH₃] + HCl.", "r²SCAN+rVV10": 0.42, "HSE06-D3(BJ)": 0.37, "rev-vdW-DF2": 0.34, "RPBE": 0.53, "ωB97M-V": 0.46}, {"member": "acac", "note": "[Mn with 1 acac] + Hacac → [Mn with 2 acac] + HCl. acac is acetylacetonate.", "r²SCAN+rVV10": 0.08, "HSE06-D3(BJ)": 0.19, "rev-vdW-DF2": 0.15, "RPBE": 1.01, "ωB97M-V": 0.0}, {"member": "acnac", "note": "[Mn with 1 acnac] + Hacnac → [Mn with 2 acnac] + HCl. acnac is 4-iminopent-2-en-2-olate. Its own record lists a doubt.", "r²SCAN+rVV10": 0.35, "HSE06-D3(BJ)": 0.46, "rev-vdW-DF2": 0.41, "RPBE": 1.23, "ωB97M-V": 0.3}, {"member": "hfac", "note": "[Mn with 1 hfac] + Hhfac → [Mn with 2 hfac] + HCl. hfac is hexafluoroacetylacetonate.", "r²SCAN+rVV10": -0.08, "HSE06-D3(BJ)": 0.17, "rev-vdW-DF2": 0.05, "RPBE": 0.77, "ωB97M-V": -0.04}], "agreement": {"margin": 0.03, "all methods but RPBE": {"on_each_member's_sign": {"agree": 16, "disagree": 1, "too_close_to_tell": 1}, "on_each_pair's_order": {"agree": 136, "disagree": 1, "too_close_to_tell": 16}}, "all methods": {"on_each_member's_sign": {"agree": 15, "disagree": 1, "too_close_to_tell": 2}, "on_each_pair's_order": {"agree": 109, "disagree": 27, "too_close_to_tell": 17}}, "HSE06-D3(BJ) against r²SCAN+rVV10": {"on_each_member's_sign": {"agree": 17, "disagree": 1}, "on_each_pair's_order": {"agree": 138, "disagree": 1, "too_close_to_tell": 14}, "mean_difference": 0.0533, "mean_absolute_difference_as_percent_of_the_mean_size": 12.3, "mean_absolute_difference_in_changes_between_members_as_percent_of_their_mean_size": 11.8}, "rev-vdW-DF2 against r²SCAN+rVV10": {"on_each_member's_sign": {"agree": 17, "disagree": 1}, "on_each_pair's_order": {"agree": 140, "disagree": 1, "too_close_to_tell": 12}, "mean_difference": -0.0267, "mean_absolute_difference_as_percent_of_the_mean_size": 10.6, "mean_absolute_difference_in_changes_between_members_as_percent_of_their_mean_size": 11.5}, "ωB97M-V against r²SCAN+rVV10": {"on_each_member's_sign": {"agree": 17, "disagree": 0, "too_close_to_tell": 1}, "on_each_pair's_order": {"agree": 138, "disagree": 0, "too_close_to_tell": 15}, "mean_difference": -0.00278, "mean_absolute_difference_as_percent_of_the_mean_size": 3.6, "mean_absolute_difference_in_changes_between_members_as_percent_of_their_mean_size": 4.2}, "RPBE against r²SCAN+rVV10": {"on_each_member's_sign": {"agree": 16, "disagree": 1, "too_close_to_tell": 1}, "on_each_pair's_order": {"agree": 114, "disagree": 24, "too_close_to_tell": 15}, "mean_difference": 0.286, "mean_absolute_difference_as_percent_of_the_mean_size": 52.2, "mean_absolute_difference_in_changes_between_members_as_percent_of_their_mean_size": 50.9}}}, {"quantity": "the energy for the atom to leave with its ligands, in eV", "methods_and_checks": ["A model of a step in thermal atomic layer etching. Materials and reagents are varied systematically, so this pair needn't be a known or workable etch. Each value is the energy of its equation's right side less the left, so a large positive one is a very unfavourable step. What isn't in square brackets is a gas. Each gas is the one written molecule, though some would condense or form dimers, as those of Al and Ga do strongly. Plane-wave PAW DFT, with no zero-point terms. Learned potentials proposed the structures, r²SCAN+rVV10 converged them, and any other method is a single point on those. RPBE has no dispersion term, so can put a state that dispersion binds, as it does a large adsorbed molecule, far too high. This sort missed our check against the temperatures at which chlorosilanes and TiCl₄ begin to etch fluoride powders, which tests only an order. Over 17 cases, the energy of an atom's whole removal from one flat face in r²SCAN+rVV10 put 28 of 38 like pairs (74%) in the measured order, where the mark was 75% and chance gives 50%. Those cases rest on seven slabs, and no other ligand or sort of surface was tested. With two or more ligands on the atom, one search alone can miss a far lower form. "], "members": [{"member": "Br", "note": "[Mn with 2 Br] → [vacancy] + MnBr₂.", "r²SCAN+rVV10": 2.81, "HSE06-D3(BJ)": 3.08, "rev-vdW-DF2": 2.32, "RPBE": 0.97, "ωB97M-V": 3.08}, {"member": "CF₃COO", "note": "[Mn with 2 CF₃COO] → [vacancy] + Mn(CF₃COO)₂.", "r²SCAN+rVV10": 2.95, "HSE06-D3(BJ)": 2.85, "rev-vdW-DF2": 2.33, "RPBE": 0.33, "ωB97M-V": 3.08}, {"member": "CH₃", "note": "[Mn with 2 CH₃] → [vacancy] + Mn(CH₃)₂. By a learned potential, the surface with 2 CH₃ on its Mn atom and 2 Cl fewer is metastable by about 0.2 eV.", "r²SCAN+rVV10": 1.88, "HSE06-D3(BJ)": 1.96, "rev-vdW-DF2": 1.53, "RPBE": 0.22, "ωB97M-V": 2.05}, {"member": "CH₃COO", "note": "[Mn with 2 CH₃COO] → [vacancy] + Mn(CH₃COO)₂.", "r²SCAN+rVV10": 2.95, "HSE06-D3(BJ)": 3.0, "rev-vdW-DF2": 2.39, "RPBE": 0.33, "ωB97M-V": 3.18}, {"member": "C₂H₅", "note": "[Mn with 2 C₂H₅] → [vacancy] + Mn(C₂H₅)₂.", "r²SCAN+rVV10": 2.09, "HSE06-D3(BJ)": 2.24, "rev-vdW-DF2": 1.68, "RPBE": 0.13, "ωB97M-V": 2.34}, {"member": "H", "note": "[Mn with 2 H] → [vacancy] + MnH₂. By a learned potential, the surface with 2 H on its Mn atom and 2 Cl fewer is metastable by about 0.4 eV.", "r²SCAN+rVV10": 2.43, "HSE06-D3(BJ)": 2.54, "rev-vdW-DF2": 2.19, "RPBE": 1.54, "ωB97M-V": 2.5}, {"member": "HCOO", "note": "[Mn with 2 HCOO] → [vacancy] + Mn(HCOO)₂.", "r²SCAN+rVV10": 2.95, "HSE06-D3(BJ)": 2.98, "rev-vdW-DF2": 2.4, "RPBE": 0.79, "ωB97M-V": 3.13}, {"member": "I", "note": "[Mn with 2 I] → [vacancy] + MnI₂.", "r²SCAN+rVV10": 2.74, "HSE06-D3(BJ)": 3.14, "rev-vdW-DF2": 2.31, "RPBE": 0.78, "ωB97M-V": 3.03}, {"member": "Me₂amd", "note": "[Mn with 2 Me₂amd] → [vacancy] + Mn(Me₂amd)₂.", "r²SCAN+rVV10": 2.86, "HSE06-D3(BJ)": 2.98, "rev-vdW-DF2": 2.4, "RPBE": 0.13, "ωB97M-V": 3.22}, {"member": "NH₂", "note": "[Mn with 2 NH₂] → [vacancy] + Mn(NH₂)₂.", "r²SCAN+rVV10": 3.51, "HSE06-D3(BJ)": 3.72, "rev-vdW-DF2": 2.94, "RPBE": 1.81, "ωB97M-V": 3.84}, {"member": "NMe₂", "note": "[Mn with 2 NMe₂] → [vacancy] + Mn(NMe₂)₂.", "r²SCAN+rVV10": 3.35, "HSE06-D3(BJ)": 3.57, "rev-vdW-DF2": 2.74, "RPBE": 0.94, "ωB97M-V": 3.82}, {"member": "OCH₃", "note": "[Mn with 2 OCH₃] → [vacancy] + Mn(OCH₃)₂.", "r²SCAN+rVV10": 3.61, "HSE06-D3(BJ)": 3.75, "rev-vdW-DF2": 2.95, "RPBE": 1.52, "ωB97M-V": 4.02}, {"member": "OH", "note": "[Mn with 2 OH] → [vacancy] + Mn(OH)₂. With 2 OH, 1 OH lies under the surface, and no way there was calculated. So that state's energy isn't that of binding on top.", "r²SCAN+rVV10": 3.77, "HSE06-D3(BJ)": 3.86, "rev-vdW-DF2": 3.07, "RPBE": 2.03, "ωB97M-V": 4.11}, {"member": "OiPr", "note": "[Mn with 2 OiPr] → [vacancy] + Mn(OiPr)₂.", "r²SCAN+rVV10": 3.52, "HSE06-D3(BJ)": 3.69, "rev-vdW-DF2": 2.83, "RPBE": 0.64, "ωB97M-V": 4.0}, {"member": "SCH₃", "note": "[Mn with 2 SCH₃] → [vacancy] + Mn(SCH₃)₂.", "r²SCAN+rVV10": 3.51, "HSE06-D3(BJ)": 3.83, "rev-vdW-DF2": 3.03, "RPBE": 1.33, "ωB97M-V": 3.79}, {"member": "acac", "note": "[Mn with 2 acac] → [vacancy] + Mn(acac)₂.", "r²SCAN+rVV10": 2.4, "HSE06-D3(BJ)": 2.48, "rev-vdW-DF2": 1.87, "RPBE": -0.46, "ωB97M-V": 2.7}, {"member": "acnac", "note": "[Mn with 2 acnac] → [vacancy] + Mn(acnac)₂. In r²SCAN+rVV10 another spin of Mn(acnac)₂ lies within 0.3 eV, which the other methods didn't calculate and may prefer. The Mn ion's spin changes, on which methods differ much. Its own record lists a doubt.", "r²SCAN+rVV10": 2.36, "HSE06-D3(BJ)": 3.02, "rev-vdW-DF2": 1.39, "RPBE": -0.58, "ωB97M-V": 3.45}, {"member": "hfac", "note": "[Mn with 2 hfac] → [vacancy] + Mn(hfac)₂.", "r²SCAN+rVV10": 2.15, "HSE06-D3(BJ)": 2.01, "rev-vdW-DF2": 1.55, "RPBE": -0.65, "ωB97M-V": 2.33}], "agreement": {"margin": 0.03, "all methods but RPBE": {"on_each_member's_sign": {"agree": 18, "disagree": 0}, "on_each_pair's_order": {"agree": 115, "disagree": 29, "too_close_to_tell": 9}}, "all methods": {"on_each_member's_sign": {"agree": 15, "disagree": 3}, "on_each_pair's_order": {"agree": 95, "disagree": 49, "too_close_to_tell": 9}}, "HSE06-D3(BJ) against r²SCAN+rVV10": {"on_each_member's_sign": {"agree": 18, "disagree": 0}, "on_each_pair's_order": {"agree": 124, "disagree": 17, "too_close_to_tell": 12}, "mean_difference": 0.159, "mean_absolute_difference_as_percent_of_the_mean_size": 6.4, "mean_absolute_difference_in_changes_between_members_as_percent_of_their_mean_size": 29.0}, "rev-vdW-DF2 against r²SCAN+rVV10": {"on_each_member's_sign": {"agree": 18, "disagree": 0}, "on_each_pair's_order": {"agree": 133, "disagree": 6, "too_close_to_tell": 14}, "mean_difference": -0.551, "mean_absolute_difference_as_percent_of_the_mean_size": 19.1, "mean_absolute_difference_in_changes_between_members_as_percent_of_their_mean_size": 26.0}, "ωB97M-V against r²SCAN+rVV10": {"on_each_member's_sign": {"agree": 18, "disagree": 0}, "on_each_pair's_order": {"agree": 130, "disagree": 11, "too_close_to_tell": 12}, "mean_difference": 0.324, "mean_absolute_difference_as_percent_of_the_mean_size": 11.2, "mean_absolute_difference_in_changes_between_members_as_percent_of_their_mean_size": 30.9}, "RPBE against r²SCAN+rVV10": {"on_each_member's_sign": {"agree": 15, "disagree": 3}, "on_each_pair's_order": {"agree": 113, "disagree": 29, "too_close_to_tell": 11}, "mean_difference": -2.22, "mean_absolute_difference_as_percent_of_the_mean_size": 77.2, "mean_absolute_difference_in_changes_between_members_as_percent_of_their_mean_size": 93.6}}}, {"quantity": "the energy of the whole removal from this site, in eV", "methods_and_checks": ["A model of a step in thermal atomic layer etching. Materials and reagents are varied systematically, so this pair needn't be a known or workable etch. Each value is the energy of its equation's right side less the left, so a large positive one is a very unfavourable step. What isn't in square brackets is a gas. Each gas is the one written molecule, though some would condense or form dimers, as those of Al and Ga do strongly. Plane-wave PAW DFT, with no zero-point terms. Learned potentials proposed the structures, r²SCAN+rVV10 converged them, and any other method is a single point on those. RPBE has no dispersion term, so can put a state that dispersion binds, as it does a large adsorbed molecule, far too high. This sort missed our check against the temperatures at which chlorosilanes and TiCl₄ begin to etch fluoride powders, which tests only an order. Over 17 cases, the energy of an atom's whole removal from one flat face in r²SCAN+rVV10 put 28 of 38 like pairs (74%) in the measured order, where the mark was 75% and chance gives 50%. Those cases rest on seven slabs, and no other ligand or sort of surface was tested. With two or more ligands on the atom, one search alone can miss a far lower form. "], "members": [{"member": "Br", "note": "[surface] + 2 HBr → [vacancy] + MnBr₂ + 2 HCl.", "r²SCAN+rVV10": 2.6, "HSE06-D3(BJ)": 2.75, "rev-vdW-DF2": 2.13, "RPBE": 0.86, "ωB97M-V": 2.85}, {"member": "CF₃COO", "note": "[surface] + 2 CF₃COOH → [vacancy] + Mn(CF₃COO)₂ + 2 HCl.", "r²SCAN+rVV10": 3.13, "HSE06-D3(BJ)": 3.4, "rev-vdW-DF2": 2.7, "RPBE": 1.64, "ωB97M-V": 3.34}, {"member": "CH₃", "note": "[surface] + 2 CH₄ → [vacancy] + Mn(CH₃)₂ + 2 HCl.", "r²SCAN+rVV10": 7.26, "HSE06-D3(BJ)": 7.33, "rev-vdW-DF2": 6.63, "RPBE": 5.34, "ωB97M-V": 7.41}, {"member": "CH₃COO", "note": "[surface] + 2 CH₃COOH → [vacancy] + Mn(CH₃COO)₂ + 2 HCl.", "r²SCAN+rVV10": 3.13, "HSE06-D3(BJ)": 3.41, "rev-vdW-DF2": 2.68, "RPBE": 1.66, "ωB97M-V": 3.35}, {"member": "C₂H₅", "note": "[surface] + 2 C₂H₆ → [vacancy] + Mn(C₂H₅)₂ + 2 HCl.", "r²SCAN+rVV10": 7.52, "HSE06-D3(BJ)": 7.65, "rev-vdW-DF2": 6.79, "RPBE": 5.59, "ωB97M-V": 7.76}, {"member": "H", "note": "[surface] + 2 H₂ → [vacancy] + MnH₂ + 2 HCl.", "r²SCAN+rVV10": 6.53, "HSE06-D3(BJ)": 6.48, "rev-vdW-DF2": 5.99, "RPBE": 4.58, "ωB97M-V": 6.53}, {"member": "HCOO", "note": "[surface] + 2 HCOOH → [vacancy] + Mn(HCOO)₂ + 2 HCl.", "r²SCAN+rVV10": 3.17, "HSE06-D3(BJ)": 3.46, "rev-vdW-DF2": 2.74, "RPBE": 1.7, "ωB97M-V": 3.38}, {"member": "I", "note": "[surface] + 2 HI → [vacancy] + MnI₂ + 2 HCl.", "r²SCAN+rVV10": 2.58, "HSE06-D3(BJ)": 2.69, "rev-vdW-DF2": 2.13, "RPBE": 0.84, "ωB97M-V": 2.82}, {"member": "Me₂amd", "note": "[surface] + 2 H(Me₂amd) → [vacancy] + Mn(Me₂amd)₂ + 2 HCl.", "r²SCAN+rVV10": 3.86, "HSE06-D3(BJ)": 4.09, "rev-vdW-DF2": 3.32, "RPBE": 2.38, "ωB97M-V": 4.13}, {"member": "NH₂", "note": "[surface] + 2 NH₃ → [vacancy] + Mn(NH₂)₂ + 2 HCl.", "r²SCAN+rVV10": 5.55, "HSE06-D3(BJ)": 5.8, "rev-vdW-DF2": 4.79, "RPBE": 3.66, "ωB97M-V": 5.86}, {"member": "NMe₂", "note": "[surface] + 2 HNMe₂ → [vacancy] + Mn(NMe₂)₂ + 2 HCl.", "r²SCAN+rVV10": 5.54, "HSE06-D3(BJ)": 5.86, "rev-vdW-DF2": 4.69, "RPBE": 3.67, "ωB97M-V": 6.02}, {"member": "OCH₃", "note": "[surface] + 2 CH₃OH → [vacancy] + Mn(OCH₃)₂ + 2 HCl.", "r²SCAN+rVV10": 4.58, "HSE06-D3(BJ)": 4.93, "rev-vdW-DF2": 3.83, "RPBE": 2.76, "ωB97M-V": 5.01}, {"member": "OH", "note": "[surface] + 2 H₂O → [vacancy] + Mn(OH)₂ + 2 HCl.", "r²SCAN+rVV10": 4.6, "HSE06-D3(BJ)": 4.93, "rev-vdW-DF2": 3.9, "RPBE": 2.77, "ωB97M-V": 4.96}, {"member": "OiPr", "note": "[surface] + 2 iPrOH → [vacancy] + Mn(OiPr)₂ + 2 HCl.", "r²SCAN+rVV10": 4.51, "HSE06-D3(BJ)": 4.85, "rev-vdW-DF2": 3.78, "RPBE": 2.78, "ωB97M-V": 4.94}, {"member": "SCH₃", "note": "[surface] + 2 CH₃SH → [vacancy] + Mn(SCH₃)₂ + 2 HCl.", "r²SCAN+rVV10": 4.29, "HSE06-D3(BJ)": 4.48, "rev-vdW-DF2": 3.64, "RPBE": 2.42, "ωB97M-V": 4.67}, {"member": "acac", "note": "[surface] + 2 Hacac → [vacancy] + Mn(acac)₂ + 2 HCl.", "r²SCAN+rVV10": 2.65, "HSE06-D3(BJ)": 2.92, "rev-vdW-DF2": 2.26, "RPBE": 1.29, "ωB97M-V": 2.79}, {"member": "acnac", "note": "[surface] + 2 Hacnac → [vacancy] + Mn(acnac)₂ + 2 HCl. In r²SCAN+rVV10 another spin of Mn(acnac)₂ lies within 0.3 eV, which the other methods didn't calculate and may prefer. The Mn ion's spin changes, on which methods differ much. Its own record lists a doubt.", "r²SCAN+rVV10": 3.01, "HSE06-D3(BJ)": 3.83, "rev-vdW-DF2": 2.14, "RPBE": 1.49, "ωB97M-V": 3.97}, {"member": "hfac", "note": "[surface] + 2 Hhfac → [vacancy] + Mn(hfac)₂ + 2 HCl.", "r²SCAN+rVV10": 2.35, "HSE06-D3(BJ)": 2.63, "rev-vdW-DF2": 1.98, "RPBE": 1.03, "ωB97M-V": 2.54}], "agreement": {"margin": 0.03, "all methods but RPBE": {"on_each_member's_sign": {"agree": 18, "disagree": 0}, "on_each_pair's_order": {"agree": 139, "disagree": 7, "too_close_to_tell": 7}}, "all methods": {"on_each_member's_sign": {"agree": 18, "disagree": 0}, "on_each_pair's_order": {"agree": 136, "disagree": 9, "too_close_to_tell": 8}}, "HSE06-D3(BJ) against r²SCAN+rVV10": {"on_each_member's_sign": {"agree": 18, "disagree": 0}, "on_each_pair's_order": {"agree": 146, "disagree": 3, "too_close_to_tell": 4}, "mean_difference": 0.257, "mean_absolute_difference_as_percent_of_the_mean_size": 6.2, "mean_absolute_difference_in_changes_between_members_as_percent_of_their_mean_size": 9.4}, "rev-vdW-DF2 against r²SCAN+rVV10": {"on_each_member's_sign": {"agree": 18, "disagree": 0}, "on_each_pair's_order": {"agree": 146, "disagree": 1, "too_close_to_tell": 6}, "mean_difference": -0.597, "mean_absolute_difference_as_percent_of_the_mean_size": 14.0, "mean_absolute_difference_in_changes_between_members_as_percent_of_their_mean_size": 10.2}, "ωB97M-V against r²SCAN+rVV10": {"on_each_member's_sign": {"agree": 18, "disagree": 0}, "on_each_pair's_order": {"agree": 142, "disagree": 4, "too_close_to_tell": 7}, "mean_difference": 0.304, "mean_absolute_difference_as_percent_of_the_mean_size": 7.1, "mean_absolute_difference_in_changes_between_members_as_percent_of_their_mean_size": 10.8}, "RPBE against r²SCAN+rVV10": {"on_each_member's_sign": {"agree": 18, "disagree": 0}, "on_each_pair's_order": {"agree": 145, "disagree": 2, "too_close_to_tell": 6}, "mean_difference": -1.69, "mean_absolute_difference_as_percent_of_the_mean_size": 39.6, "mean_absolute_difference_in_changes_between_members_as_percent_of_their_mean_size": 13.2}}}, {"quantity": "the energy of the whole removal from the bulk crystal, in eV", "methods_and_checks": ["A model of a step in thermal atomic layer etching. Materials and reagents are varied systematically, so this pair needn't be a known or workable etch. Each value is the energy of its equation's right side less the left, so a large positive one is a very unfavourable step. What isn't in square brackets is a gas. Each gas is the one written molecule, though some would condense or form dimers, as those of Al and Ga do strongly. Plane-wave PAW DFT, with no zero-point terms. Learned potentials proposed the structures, r²SCAN+rVV10 converged them, and any other method is a single point on those. RPBE has no dispersion term, so can put a state that dispersion binds, as it does a large adsorbed molecule, far too high. This sort missed our check against the temperatures at which chlorosilanes and TiCl₄ begin to etch fluoride powders, which tests only an order. Over 17 cases, the energy of an atom's whole removal from one flat face in r²SCAN+rVV10 put 28 of 38 like pairs (74%) in the measured order, where the mark was 75% and chance gives 50%. Those cases rest on seven slabs, and no other ligand or sort of surface was tested. With two or more ligands on the atom, one search alone can miss a far lower form. "], "members": [{"member": "Br", "note": "[Mn's share of the crystal] + 2 HBr → MnBr₂ + 2 HCl.", "r²SCAN+rVV10": 2.08, "HSE06-D3(BJ)": 2.15, "rev-vdW-DF2": 1.72, "RPBE": 0.66, "ωB97M-V": 2.23}, {"member": "CF₃COO", "note": "[Mn's share of the crystal] + 2 CF₃COOH → Mn(CF₃COO)₂ + 2 HCl.", "r²SCAN+rVV10": 2.61, "HSE06-D3(BJ)": 2.8, "rev-vdW-DF2": 2.29, "RPBE": 1.44, "ωB97M-V": 2.72}, {"member": "CH₃", "note": "[Mn's share of the crystal] + 2 CH₄ → Mn(CH₃)₂ + 2 HCl.", "r²SCAN+rVV10": 6.74, "HSE06-D3(BJ)": 6.73, "rev-vdW-DF2": 6.22, "RPBE": 5.13, "ωB97M-V": 6.79}, {"member": "CH₃COO", "note": "[Mn's share of the crystal] + 2 CH₃COOH → Mn(CH₃COO)₂ + 2 HCl.", "r²SCAN+rVV10": 2.61, "HSE06-D3(BJ)": 2.81, "rev-vdW-DF2": 2.27, "RPBE": 1.45, "ωB97M-V": 2.73}, {"member": "C₂H₅", "note": "[Mn's share of the crystal] + 2 C₂H₆ → Mn(C₂H₅)₂ + 2 HCl.", "r²SCAN+rVV10": 7.0, "HSE06-D3(BJ)": 7.05, "rev-vdW-DF2": 6.37, "RPBE": 5.38, "ωB97M-V": 7.14}, {"member": "H", "note": "[Mn's share of the crystal] + 2 H₂ → MnH₂ + 2 HCl.", "r²SCAN+rVV10": 6.01, "HSE06-D3(BJ)": 5.88, "rev-vdW-DF2": 5.57, "RPBE": 4.37, "ωB97M-V": 5.91}, {"member": "HCOO", "note": "[Mn's share of the crystal] + 2 HCOOH → Mn(HCOO)₂ + 2 HCl.", "r²SCAN+rVV10": 2.66, "HSE06-D3(BJ)": 2.86, "rev-vdW-DF2": 2.33, "RPBE": 1.49, "ωB97M-V": 2.76}, {"member": "I", "note": "[Mn's share of the crystal] + 2 HI → MnI₂ + 2 HCl.", "r²SCAN+rVV10": 2.06, "HSE06-D3(BJ)": 2.09, "rev-vdW-DF2": 1.72, "RPBE": 0.63, "ωB97M-V": 2.2}, {"member": "Me₂amd", "note": "[Mn's share of the crystal] + 2 H(Me₂amd) → Mn(Me₂amd)₂ + 2 HCl.", "r²SCAN+rVV10": 3.35, "HSE06-D3(BJ)": 3.49, "rev-vdW-DF2": 2.91, "RPBE": 2.17, "ωB97M-V": 3.51}, {"member": "NH₂", "note": "[Mn's share of the crystal] + 2 NH₃ → Mn(NH₂)₂ + 2 HCl.", "r²SCAN+rVV10": 5.03, "HSE06-D3(BJ)": 5.2, "rev-vdW-DF2": 4.38, "RPBE": 3.45, "ωB97M-V": 5.24}, {"member": "NMe₂", "note": "[Mn's share of the crystal] + 2 HNMe₂ → Mn(NMe₂)₂ + 2 HCl.", "r²SCAN+rVV10": 5.02, "HSE06-D3(BJ)": 5.26, "rev-vdW-DF2": 4.28, "RPBE": 3.47, "ωB97M-V": 5.4}, {"member": "OCH₃", "note": "[Mn's share of the crystal] + 2 CH₃OH → Mn(OCH₃)₂ + 2 HCl.", "r²SCAN+rVV10": 4.06, "HSE06-D3(BJ)": 4.33, "rev-vdW-DF2": 3.42, "RPBE": 2.55, "ωB97M-V": 4.39}, {"member": "OH", "note": "[Mn's share of the crystal] + 2 H₂O → Mn(OH)₂ + 2 HCl.", "r²SCAN+rVV10": 4.08, "HSE06-D3(BJ)": 4.33, "rev-vdW-DF2": 3.49, "RPBE": 2.56, "ωB97M-V": 4.34}, {"member": "OiPr", "note": "[Mn's share of the crystal] + 2 iPrOH → Mn(OiPr)₂ + 2 HCl.", "r²SCAN+rVV10": 3.99, "HSE06-D3(BJ)": 4.25, "rev-vdW-DF2": 3.37, "RPBE": 2.57, "ωB97M-V": 4.32}, {"member": "SCH₃", "note": "[Mn's share of the crystal] + 2 CH₃SH → Mn(SCH₃)₂ + 2 HCl.", "r²SCAN+rVV10": 3.77, "HSE06-D3(BJ)": 3.88, "rev-vdW-DF2": 3.23, "RPBE": 2.22, "ωB97M-V": 4.05}, {"member": "acac", "note": "[Mn's share of the crystal] + 2 Hacac → Mn(acac)₂ + 2 HCl.", "r²SCAN+rVV10": 2.14, "HSE06-D3(BJ)": 2.32, "rev-vdW-DF2": 1.85, "RPBE": 1.09, "ωB97M-V": 2.17}, {"member": "acnac", "note": "[Mn's share of the crystal] + 2 Hacnac → Mn(acnac)₂ + 2 HCl. In r²SCAN+rVV10 another spin of Mn(acnac)₂ lies within 0.3 eV, which the other methods didn't calculate and may prefer. The Mn ion's spin changes, on which methods differ much. Its own record lists a doubt.", "r²SCAN+rVV10": 2.5, "HSE06-D3(BJ)": 3.22, "rev-vdW-DF2": 1.73, "RPBE": 1.29, "ωB97M-V": 3.35}, {"member": "hfac", "note": "[Mn's share of the crystal] + 2 Hhfac → Mn(hfac)₂ + 2 HCl.", "r²SCAN+rVV10": 1.83, "HSE06-D3(BJ)": 2.03, "rev-vdW-DF2": 1.57, "RPBE": 0.82, "ωB97M-V": 1.92}], "agreement": {"margin": 0.03, "all methods but RPBE": {"on_each_member's_sign": {"agree": 18, "disagree": 0}, "on_each_pair's_order": {"agree": 139, "disagree": 7, "too_close_to_tell": 7}}, "all methods": {"on_each_member's_sign": {"agree": 18, "disagree": 0}, "on_each_pair's_order": {"agree": 136, "disagree": 9, "too_close_to_tell": 8}}, "HSE06-D3(BJ) against r²SCAN+rVV10": {"on_each_member's_sign": {"agree": 18, "disagree": 0}, "on_each_pair's_order": {"agree": 146, "disagree": 3, "too_close_to_tell": 4}, "mean_difference": 0.174, "mean_absolute_difference_as_percent_of_the_mean_size": 5.1, "mean_absolute_difference_in_changes_between_members_as_percent_of_their_mean_size": 9.2}, "rev-vdW-DF2 against r²SCAN+rVV10": {"on_each_member's_sign": {"agree": 18, "disagree": 0}, "on_each_pair's_order": {"agree": 146, "disagree": 1, "too_close_to_tell": 6}, "mean_difference": -0.49, "mean_absolute_difference_as_percent_of_the_mean_size": 13.1, "mean_absolute_difference_in_changes_between_members_as_percent_of_their_mean_size": 10.2}, "ωB97M-V against r²SCAN+rVV10": {"on_each_member's_sign": {"agree": 18, "disagree": 0}, "on_each_pair's_order": {"agree": 142, "disagree": 4, "too_close_to_tell": 7}, "mean_difference": 0.202, "mean_absolute_difference_as_percent_of_the_mean_size": 5.7, "mean_absolute_difference_in_changes_between_members_as_percent_of_their_mean_size": 10.8}, "RPBE against r²SCAN+rVV10": {"on_each_member's_sign": {"agree": 18, "disagree": 0}, "on_each_pair's_order": {"agree": 145, "disagree": 2, "too_close_to_tell": 6}, "mean_difference": -1.38, "mean_absolute_difference_as_percent_of_the_mean_size": 36.7, "mean_absolute_difference_in_changes_between_members_as_percent_of_their_mean_size": 13.1}}}]}